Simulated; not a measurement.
{"formula": "ZrRhZn2", "space_group": "Pmmn", "property": "relaxed structure and formation energy", "method": {"name": "r²SCAN", "program": "dft", "known_error": "On alloys and other crystals with few anions or none in our tests, it missed measured formation enthalpies by 0.05 eV per atom and volumes by 1.5% on average. Its competing phases and elements may have used any of our builds. Put on one zero, their energies agreed within 0.13 meV per atom in nine of ten, but about one magnetic run in fifty ended in another state."}, "notes": ["A learned potential took the relaxation's first steps, and DFT finished it. No distortion of lower symmetry was looked for, except any that an order of spins or orbitals brings, so the crystal may be unstable against one.", "The hull is built from a list of measured and predicted phases of these elements, in the same method. Most of those were relaxed by a learned potential and then loosely by DFT, which in a few left the potential's cell as it was.", "In our tests the cohesive energies of 22 transition metals missed by 0.4 eV per atom on average, and a compound carries its elements' errors in proportion.", "The states at the Fermi level are averaged over about 0.1 eV.", "The formation energy is relative to ω-Zr (lower in r²SCAN than its usual form), fcc Rh and hcp Zn.", "Our list of phases has no other structure of this formula, so none was compared."], "values": {"formation_energy_eV_per_atom": -0.55, "energy_above_hull_meV_per_atom": 36, "cohesive_energy_eV_per_atom": 4.07, "band_gap_eV": 0.0, "states_at_fermi_level_per_eV_per_atom": 0.4, "unenhanced_sommerfeld_coefficient_mJ_per_K2_per_mol_of_atoms": 0.94, "density_g_per_cm3": 8.63, "volume_Å3_per_atom": 15.63, "magnetic_order": "none", "dimensions_of_bonding": 3, "is_polar": false, "nearest_neighbours_Å": {"Rh–Zn": 2.63, "Zr–Rh": 2.72}, "neighbours": {"Zr": "4 Rh (2 at 2.72 and 2 at 2.89 Å) and 8 Zn (2 at 2.76, 4 at 2.85 and 2 at 2.90 Å) [anticuboctahedron]", "Rh": "8 Zn (2 at 2.63, 4 at 2.84 and 2 at 2.90 Å) and 4 Zr (2 at 2.72 and 2 at 2.89 Å) [anticuboctahedron]", "Zn": "4 Rh (1 at 2.63, 2 at 2.84 and 1 at 2.90 Å), 4 Zn (2 at 2.68, 1 at 2.75 and 1 at 3.01 Å) and 4 Zr (1 at 2.76, 2 at 2.85 and 1 at 2.90 Å) [anticuboctahedron]"}, "shortest_distances_of_other_pairs_Å": {"Zr–Zr": 3.87}, "lowest_mixture_of_other_formulas": [{"formula": "ZrRhZn", "space_group": "Cmcm", "share_of_atoms": 0.679, "formation_energy_eV_per_atom": -0.735, "structure_is_from": "Alexandria"}, {"formula": "ZrRh2Zn20", "space_group": "Fd-3m", "share_of_atoms": 0.274, "formation_energy_eV_per_atom": -0.262, "structure_is_by_analogy": true}, {"formula": "ZrZn3", "space_group": "P6_3/mmc", "share_of_atoms": 0.048, "formation_energy_eV_per_atom": -0.322, "structure_is_from": "the Materials Project"}], "energy_above_that_mixture_meV_per_atom": 36}, "structure": {"origin_choice": 2, "cell": {"a": 4.523, "b": 5.76, "c": 4.799}, "sites": [["Zr", "2a", 0.25, 0.25, 0.132], ["Rh", "2b", 0.25, 0.75, 0.1815], ["Zn", "4e", 0.25, 0.5114, 0.649]], "relaxed_in": "r²SCAN", "before_relaxation": {"source": "a calculated one from the Alexandria database", "space_group": "Pmmn", "origin_choice": 2, "cell": {"a": 4.572, "b": 5.82, "c": 4.835}, "sites": [["Zr", "2a", 0.25, 0.25, 0.1333], ["Rh", "2b", 0.25, 0.75, 0.1798], ["Zn", "4e", 0.25, 0.511, 0.6505]]}}, "notes_on_the_results": {"notes": ["No lower state came from starting with parallel or opposed spins."]}, "run_times": {"relaxation_and_ground_state": ["The learned potential PET-MAD, first guess at the structure, which DFT may not use (8 atoms): 11 s on 4 vCPUs (AMD EPYC).", "r²SCAN single point, 8 runs (8 atoms): from 7 s (240 k-points, light settings) to 19 s (240 k-points, spin-polarised, light settings) on 4 vCPUs (AMD EPYC), summing to 1.8 min.", "r²SCAN single point, 4 runs (16 atoms, spin-polarised, light settings): from 10 s (128 k-points) to 14 s (120 k-points) on 16 vCPUs (AMD EPYC), summing to 49 s.", "r²SCAN relaxation, 2 runs (8 atoms): 10 s (300 k-points, 7 steps) and 12 s (672 k-points, 4 steps) on 16 vCPUs (AMD EPYC).", "r²SCAN single point with band energies (8 atoms, 360 k-points, bands at 280 k-points): 10 s on 16 vCPUs (AMD EPYC).", "Together these used 30 vCPU-minutes."]}}